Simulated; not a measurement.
{"formula": "BN", "space_group": "F-43m", "property": "barrier to an ion's migration", "of": {"ion": "B", "charge": 3, "mechanism": "vacancy", "path": "the easiest"}, "method": {"name": "r²SCAN in a supercell, on paths from nudged elastic bands in the learned potential PET-MAD", "program": "The DFT code, with UPET 0.3.1 and ASE 3.30 for the paths"}, "notes": ["The barrier is the least energy, above the lowest form of one isolated vacancy, at which the hops that were found join into an endless path. The energy to make the vacancy, its binding to other defects, and zero-point motion are left out.", "The potential's own values and the size corrections come from structures that the learned potential PET-MAD relaxed and DFT didn't. The potential was trained on r²SCAN, and has no notion of charge.", "Each energy has its own size correction, for the strain between the defect and its periodic copies, which the potential finds in a cell of 324 atoms. By a sum over point charges, the charge's interaction with its copies makes the barrier too high by about 2.8 eV divided by the static permittivity, which wasn't calculated.", "Fixed settings of the search for hops, unless a run says otherwise: BFGS relaxes the defect's forms to 0.015 eV/Å or for 150 steps, whichever comes first. A band starts with 5 to 9 images between its ends, and has springs of 1 eV/Å² and the improved tangent. FIRE moves it to 0.3 eV/Å or for 25 steps, and then, with its top image climbing and looser limits for the others, to 0.04 eV/Å or for 80 steps. A band that passes a resting place is split there. A top image that hasn't settled is then moved on its own, by BFGS. A hop is given up if its ends relax to other places, if over 0.12 eV/Å is left on its top image, or if an atom jumps over 2.2 Å between images. In a larger cell BFGS relaxes each form and saddle to 0.01 eV/Å or for 110 steps, with a saddle kept from moving along its band. Any band still running 120 minutes into the search is stopped, and so is any relaxation at 180 minutes.", "Fixed settings of DFT's correction of a hop: it takes up to 10 quasi-Newton steps, which start from the potential's force constants and move no atom over 0.2 Å. They end once the next is predicted to change the energy by under 0.02 eV, or 0.06 after the last that is allowed, and that change is added. A saddle whose first forces reach 0.15 eV/Å (rms) is also tested by a step off it.", "The remaining notes are on the crystal's structure and ground state.", "The measured crystal that matches it was made under high pressure, and may be only metastable at normal pressure.", "A real form can lie above another if it is made at high pressure or temperature. DFT can also misrank two forms, as r²SCAN puts rutile above anatase, and hcp Co above bcc.", "The gap in r²SCAN is typically 20 to 30% too narrow, by our tests."], "caution": "Some of these results are doubtful; see the notes after them.", "structure": {"cell": {"a": 3.61}, "sites": [["B", "4a", 0, 0, 0], ["N", "4c", 0.25, 0.25, 0.25]], "relaxed_in": "r²SCAN", "starting_structure": "a measured one from the Crystallography Open Database"}, "values": {"barrier_eV": 3.69, "path_crosses_the_crystal": "in all three directions", "hops_calculated_in_DFT": [{"between": "two B sites", "length_Å": 2.55, "direction": "along ⟨110⟩", "saddle_above_the_lowest_form_eV": 3.69}], "neighbours_of_the_moving_ion": {"at_the_limiting_saddle": "1 N at 1.36 Å, 4 more N at 1.90 Å and 2 B at 2.09 Å", "nearest_other_atom_there": "B at 2.46 Å", "nearest_N_there_had_they_not_moved": "1.19 Å", "nearest_N_when_it_is_on_its_lattice_site": "4 at 1.56 Å"}, "size_correction_in_the_barrier_eV": -0.16, "by_the_learned_potential_alone": {"barrier_eV": 3.86, "energies_along_the_limiting_hop_without_size_correction_eV": [0.0, 1.12, 2.76, 4.02, 2.97, 1.21, 0.0], "limiting_hop_bows_by_Å": 0.3}}, "ground_state": {"method": "r²SCAN", "program": "dft", "energy_above_hull_meV_per_atom": 59, "magnetic_order": "none"}, "notes_on_the_results": {"notes": ["The supercell has 54 atoms and repeats every 7.7 Å, with the crystal's lattice held. The vacancy is made by removing B³⁺, against a uniform background charge, so no polaron goes with it. B has covalent bonds here, so a real vacancy may take a lower charge.", "On the potential's vacancy and saddle, r²SCAN found forces of 1.13 eV/Å (rms). Relaxing them in r²SCAN moved atoms by up to 0.10 Å. That took 2 steps for the vacancy and 6 steps for the saddle.", "The potential's own barrier is rough, as any over 3 eV is, since a potential learns few cells that are so squeezed.", "In the supercell the potential has 4.02 eV for the saddle that limits its own easiest path, and on the same structures, with no atom moved, a second potential, PET-OMat, has 4.11 eV.", "The search follows a limited number of forms and hops, and can miss a lower path. Of 2 candidate hops, 1 was followed to a saddle.", "The remaining notes are on the crystal's structure and ground state.", "The crystal lies 59 meV per atom above another structure of this formula, a measured one (COD 9008997) in space group P6_3/mmc, whose strongest bonds, judged by their lengths, form layers."]}, "run_times": {"this_property": ["The learned potential PET-MAD, relaxations and nudged elastic bands for a vacancy's hops (53 atoms, at least 1 path, minima and saddles relaxed again with 323 atoms): 2.2 min on 16 vCPUs (AMD EPYC).", "The learned potential PET-MAD, finite-difference Hessian to precondition DFT's steps, 2 runs (53 atoms): 30 to 33 s each on 4 vCPUs (Intel Xeon).", "r²SCAN single point, 11 runs (53 atoms, 1 k-point, charged cell): 4 to 13 s each on 4 vCPUs, summing to 62 s.", "Together these used 44 vCPU-minutes."]}}